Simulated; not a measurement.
{"formula": "CaGa4", "space_group": "C2/m", "property": "dilute substitutional solute", "of": {"solute": "Mn"}, "method": {"name": "r²SCAN supercell, relaxed in a fixed cell and corrected for its strain", "program": "dft", "known_error": "In pure non-magnetic metals, plain r²SCAN missed 22 measured heats of solution by 0.13 eV on average and up to 0.5, 32 changes of volume by 0.6 Å³ and up to 3.8, with transition metals' the worst, and 18 bindings with a vacancy by 0.07 eV and up to 0.2, and all three heats at saturation were 0.3 to 0.7 eV too high; no compound was checked."}, "notes": ["One atom of Mn took the place of one of Ga or Ca in a supercell of 60 atoms that repeats every 10.7 Å, and the atoms were relaxed in the fixed cell. Each of three unlike sites was calculated.", "An element's sites are numbered in the order in which the structure lists them."], "caution": "Some of these results are doubtful; see the notes after them.", "structure": {"cell": {"a": 6.146, "b": 6.092, "c": 6.07, "beta": 119.13}, "sites": [["Ca", "2a", 0, 0, 0], ["Ga", "4h", 0, 0.2313, 0.5], ["Ga", "4i", 0.4049, 0, 0.7689]], "relaxed_in": "r²SCAN", "starting_structure": "a calculated one from the Materials Project"}, "values": {"replaces": "Ga", "site": ["Ga", "4h", 0, 0.2313, 0.5], "heat_of_solution_from_its_element_eV": -0.16, "chemical_potential_of_the_replaced_atom_for_that_heat_from_its_element_eV": -0.17, "heat_of_solution_at_saturation_eV": 0.17, "change_of_volume_Å3_per_solute_atom": -2.4, "solute_moment_μB": 3.8}, "ground_state": {"method": "r²SCAN", "program": "dft", "energy_above_hull_meV_per_atom": 0, "magnetic_order": "none"}, "notes_on_the_results": {"notes": ["Its heat of solution on Ga1 is −0.16 eV, counted from antiferromagnetic δ-Mn (space group Im-3m, lower in r²SCAN than its usual form), so dissolving it gives off heat. That is for the growth of the host that favours the solute most, with a chemical potential, counted from the element at 0 K, of −0.17 eV for Ga, in equilibrium with solid Ca₃Ga₈ from the Materials Project. The heat would be 0.34 eV on Ga2 and 0.87 eV on Ca, in the growth that favours each. So those differences needn't be site preferences. The Mn prefers the site of Ga1 to that of Ca by 1.72 eV where the host is grown poorest in Ga, and the site of Ga1 to that of Ca by 0.86 eV where it is poorest in Ca. At saturation the heat on Ga1 is 0.17 eV, with chemical potentials, counted from the elements at 0 K, of −0.32 eV for Mn and −0.16 eV for Ga, in equilibrium with solid MnGa from the Materials Project and solid CaGa₂ from the Materials Project. The higher the heat at saturation, the less dissolves.", "With the Mn on Ga1, relaxing moves the nearest atoms: 7 Ga by between 0.14 Å inwards and 0.01 Å outwards. The Mn ends 0.04 Å off the site, and as nearest neighbours has 7 Ga at 2.55 to 2.94 Å. By the cell's stress and the host's bulk modulus, each atom of Mn would shrink the crystal by 2.4 Å³, or 12% of a mean atom's volume. The Mn has a moment of 3.76 μB. A real solute's may fluctuate or be screened, which this calculation can't show, and its size and heat depend on it. The cell has a net moment of 4.14 μB, along the solute's.", "On Ga2 the Mn would change the volume by +0.3 Å³, has a moment of 3.68 μB, and has 5 Ga at 2.49 to 2.56 Å. On Ca it would change the volume by −0.1 Å³, ends 1.05 Å off the site, has a moment of 4.20 μB, and has 6 Ga at 2.69 to 2.94 Å.", "No site between the atoms was calculated. Each cell was relaxed again after the Mn had been pushed 0.3 Å off its place, so that no symmetry could hold it. That lowered the cell's energy by 0.15 eV for the lone Mn on Ca, and the results above are for that form. A lower form may still have been missed. Zero-point motion and the entropy of vibrations are left out."]}, "run_times": {"this_property": ["Choice of a supercell: 3 s on 16 vCPUs (AMD EPYC).", "r²SCAN single point, 11 runs: from 9 s (5 atoms, 1,536 k-points) to 10 min (60 atoms, 128 k-points, spin-polarised) on 16 vCPUs (AMD EPYC), summing to 31 min.", "r²SCAN relaxation in a fixed cell, 13 runs (60 atoms, 16 k-points): from 30 s (4 steps) to 3.8 min (spin-polarised, 6 steps) on 16 vCPUs, summing to 20 min.", "Together these used 14 vCPU-hours.", "Its runs, timed or not, include those on the perfect crystal, but not any shared ones behind its elements' energies and its competing phases."]}}